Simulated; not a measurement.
{"formula": "ScAuGe", "space_group": "P-62m", "property": "Bader charges", "method": {"name": "r²SCAN, with Bader's analysis of the density", "program": "our DFT code", "known_error": "In our tests on over 100 crystals, our DFT code's and VASP's mean charges of an element differed by 0.01 e in the median, and by about 0.3 e at most, in perchlorates, where our DFT code's match a calculation with all the electrons."}, "notes": ["Sites are numbered by element in the order of the structure's list, and are given only where an element's atoms differ by 0.05 e or more.", "A Bader charge is not an oxidation state: in a salt it's usually smaller, and in an alloy it also counts how the atoms share the space.", "Our own script averages the atoms' charges, and gives any maximum of the density on a bond between two like atoms of a non-metal or metalloid to those atoms.", "Electrons between the atoms, as in an electride, count as an atom's unless the density has a maximum there.", "The values leave out spin–orbit coupling."], "caution": "The crystal's structure or ground state is in some doubt; see the notes after the results.", "structure": {"cell": {"a": 6.903, "c": 3.977}, "sites": [["Sc", "3f", 0.4109, 0, 0], ["Au", "3g", 0.7341, 0, 0.5], ["Ge", "1a", 0, 0, 0], ["Ge", "2d", "1/3", "2/3", 0.5]], "relaxed_in": "r²SCAN", "starting_structure": "a calculated one from the Open Quantum Materials Database"}, "values": {"mean_charges_e": {"Sc": 1.6, "Au": -0.95, "Ge": -0.65}, "charges_of_unlike_sites_e": {"Ge1": -0.33, "Ge2": -0.81}, "mean_basin_volumes_Å3": {"Sc": 11.4, "Au": 23.3, "Ge": 20.0}}, "ground_state": {"method": "r²SCAN", "program": "our DFT code", "energy_above_hull_meV_per_atom": 17, "magnetic_order": "none"}, "notes_on_the_results": {"notes": ["The remaining notes are on the crystal's structure and ground state.", "The crystal lies 17 meV per atom above another structure of this formula, a measured one (COD 1510169) in space group P6_3mc."]}, "run_times": {"this_property": ["Our DFT code, r²SCAN single point with Bader charges (9 atoms, 637 k-points): 35 s on 4 vCPUs (Intel Xeon)."]}}